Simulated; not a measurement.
{"material": "amorphous Zr₀.₉Ga₀.₁O₁.₉₅ on 4H-SiC", "family": "amorphous insulators on GaN and silicon carbide", "design": {"channel": "4H-SiC", "host": "Zr", "guest": "Ga", "share": 0.1, "nitrogen": 0}, "what": "one periodic stack of amorphous Zr₀.₉Ga₀.₁O₁.₉₅ and 4H-SiC(0001), with two interfaces", "formula": "Ga4Zr31C120H24O80Si120", "method": "Quenched from the melt with the learned potential PET-MAD, and partly relaxed in r²SCAN with the channel's inner planes held. The barriers use this stack's line-up, HSE06 edges for the channel, and dielectric-dependent PBE0 edges for the vibrating glass. The channel is two mirrored halves, whose backs are capped with hydrogen and face each other across a gap.", "check_against_measurements": {"summary": "Barriers for holes were compared with 18 photoemission values from three groups, mostly of simple oxides on GaN. A change of insulator within one group's values was 0.63 eV off, against 1.03 eV for predicting no change, but among the metal oxides alone it was hardly better than predicting no change. Barriers for electrons failed the same check (1.6 eV off, no better than no change), and oxynitrides, the interface's own dipole and the other properties are unchecked.", "properties": {"barrier for holes": {"bar": "missed, with an error in a change of 0.63 eV, where 0.5 was allowed and predicting no change gives 1.03", "least_change_taken_as_resolved": "0.65 eV"}}, "failed": {"barrier for electrons": "an error in a change of 1.63 eV, against a bar of 0.50 and 1.60 for predicting no change"}}, "known_limit": "Against 12 measured cases on GaN and SiC, ten of this method's conduction edges were within about 0.8 eV, as often high as low. MgO's was about 3 eV too low, and that of an oxide of Al and Ti 1.5 eV too high. So a change in the barrier for electrons between insulators was no better than predicting none.", "caveats": ["By our own rule, a cell is partly crystallised if its cations' strongest Bragg peak is over half a perfect crystal's. Glassy ones have 0.15 to 0.4 of it, and some lie between.", "The hybrid's gaps of these glasses can miss those of real films by about 2 eV either way. Silica's is 9.9 eV against a measured 8.9 (Afanas'ev and Stesmans, 2000), and MgO's barriers on GaN are 2.3 eV for holes and 0.1 for electrons, against a measured 1.2 and 2.8 (Supardan and colleagues, 2019)."], "quench_ps": 13.8, "partly_crystallised": false, "strongest_bragg_peak_of_the_cations": 0.235, "barriers_ev": {"electrons": 0.145, "holes": 2.364}, "r2scan_gap_at_one_k_point_ev": 2.067, "largest_force_left_ev_angstrom": 0.066, "structure_from_learned_potential": {"lattice_angstrom": [[9.228, 5.328, 0.0], [-9.228, 5.328, 0.0], [0.0, 0.0, 45.538]], "sites_fractional": [["Si", 0.0013, 0.5028, 0.6033], ["Si", 0.1664, 0.8377, 0.6027], ["Si", 0.9909, 0.9994, 0.6048], ["Si", 0.168, 0.3358, 0.6009], ["Si", 0.3315, 0.6653, 0.6009], ["Si", 0.3371, 0.1661, 0.6007], ["Si", 0.4999, 0.4996, 0.601], ["Si", 0.6663, 0.8337, 0.6002], ["Si", 0.5008, 0.0014, 0.6003], ["Si", 0.6706, 0.3359, 0.6017], ["Si", 0.8339, 0.6677, 0.6025], ["Si", 0.8305, 0.1662, 0.6021], ["C", 0.1661, 0.6689, 0.5888], ["C", 0.3327, 0.9993, 0.5872], ["C", 0.1651, 0.1651, 0.5895], ["C", 0.3338, 0.5008, 0.5869], ["C", 0.4983, 0.832, 0.5877], ["C", 0.5023, 0.3347, 0.5876], ["C", 0.667, 0.6665, 0.588], ["C", 0.8311, 0.001, 0.5874], ["C", 0.6675, 0.1687, 0.5871], ["C", 0.8364, 0.5026, 0.5884], ["C", 0.9987, 0.8365, 0.5891], ["C", 0.9995, 0.335, 0.589], ["Si", 0.1661, 0.6669, 0.5469], ["Si", 0.3328, 0.9996, 0.5463], ["Si", 0.1657, 0.1656, 0.5472], ["Si", 0.3334, 0.5001, 0.5461], ["Si", 0.4996, 0.833, 0.5463], ["Si", 0.5005, 0.3336, 0.5464], ["Si", 0.667, 0.6666, 0.5465], ["Si", 0.8333, 0.0002, 0.5465], ["Si", 0.667, 0.1672, 0.5463], ["Si", 0.8342, 0.5005, 0.5469], ["Si", 0.9997, 0.8343, 0.5473], ["Si", 0.9995, 0.3338, 0.547], ["C", 0.1667, 0.5, 0.5328], ["C", 0.3333, 0.8333, 0.5328], ["C", 0.1667, 1.0, 0.5328], ["C", 0.3333, 0.3333, 0.5328], ["C", 0.5, 0.6667, 0.5328], ["C", 0.5, 0.1667, 0.5328], ["C", 0.6667, 0.5, 0.5328], ["C", 0.8333, 0.8333, 0.5328], ["C", 0.6667, 1.0, 0.5328], ["C", 0.8333, 0.3333, 0.5328], ["C", 0.0, 0.6667, 0.5328], ["C", 0.0, 0.1667, 0.5328], ["Si", 0.1667, 0.5, 0.4912], ["Si", 0.3333, 0.8333, 0.4912], ["Si", 0.1667, 1.0, 0.4912], ["Si", 0.3333, 0.3333, 0.4912], ["Si", 0.5, 0.6667, 0.4912], ["Si", 0.5, 0.1667, 0.4912], ["Si", 0.6667, 0.5, 0.4912], ["Si", 0.8333, 0.8333, 0.4912], ["Si", 0.6667, 1.0, 0.4912], ["Si", 0.8333, 0.3333, 0.4912], ["Si", 0.0, 0.6667, 0.4912], ["Si", 0.0, 0.1667, 0.4912], ["C", 0.1667, 0.6667, 0.4774], ["C", 0.3333, 0.0, 0.4774], ["C", 0.1667, 0.1667, 0.4774], ["C", 0.3333, 0.5, 0.4774], ["C", 0.5, 0.8333, 0.4774], ["C", 0.5, 0.3333, 0.4774], ["C", 0.6667, 0.6667, 0.4774], ["C", 0.8333, 0.0, 0.4774], ["C", 0.6667, 0.1667, 0.4774], ["C", 0.8333, 0.5, 0.4774], ["C", 0.0, 0.8333, 0.4774], ["C", 0.0, 0.3333, 0.4774], ["Si", 0.1667, 0.6667, 0.4359], ["Si", 0.3333, 0.0, 0.4359], ["Si", 0.1667, 0.1667, 0.4359], ["Si", 0.3333, 0.5, 0.4359], ["Si", 0.5, 0.8333, 0.4359], ["Si", 0.5, 0.3333, 0.4359], ["Si", 0.6667, 0.6667, 0.4359], ["Si", 0.8333, 0.0, 0.4359], ["Si", 0.6667, 0.1667, 0.4359], ["Si", 0.8333, 0.5, 0.4359], ["Si", 0.0, 0.8333, 0.4359], ["Si", 0.0, 0.3333, 0.4359], ["C", 1.0, 0.5, 0.4222], ["C", 0.1667, 0.8333, 0.4222], ["C", 0.0, 0.0, 0.4222], ["C", 0.1667, 0.3333, 0.4222], ["C", 0.3333, 0.6667, 0.4222], ["C", 0.3333, 0.1667, 0.4222], ["C", 0.5, 0.5, 0.4222], ["C", 0.6667, 0.8333, 0.4222], ["C", 0.5, 1.0, 0.4222], ["C", 0.6667, 0.3333, 0.4222], ["C", 0.8333, 0.6667, 0.4222], ["C", 0.8333, 0.1667, 0.4222], ["Si", 1.0, 0.5, 0.3806], ["Si", 0.1667, 0.8333, 0.3806], ["Si", 0.0, 0.0, 0.3806], ["Si", 0.1667, 0.3333, 0.3806], ["Si", 0.3333, 0.6667, 0.3806], ["Si", 0.3333, 0.1667, 0.3806], ["Si", 0.5, 0.5, 0.3806], ["Si", 0.6667, 0.8333, 0.3806], ["Si", 0.5, 1.0, 0.3806], ["Si", 0.6667, 0.3333, 0.3806], ["Si", 0.8333, 0.6667, 0.3806], ["Si", 0.8333, 0.1667, 0.3806], ["C", 0.1667, 0.6667, 0.3668], ["C", 0.3333, 0.0, 0.3668], ["C", 0.1667, 0.1667, 0.3668], ["C", 0.3333, 0.5, 0.3668], ["C", 0.5, 0.8333, 0.3668], ["C", 0.5, 0.3333, 0.3668], ["C", 0.6667, 0.6667, 0.3668], ["C", 0.8333, 0.0, 0.3668], ["C", 0.6667, 0.1667, 0.3668], ["C", 0.8333, 0.5, 0.3668], ["C", 0.0, 0.8333, 0.3668], ["C", 0.0, 0.3333, 0.3668], ["H", 0.1667, 0.6667, 0.3433], ["H", 0.3333, 0.0, 0.3433], ["H", 0.1667, 0.1667, 0.3433], ["H", 0.3333, 0.5, 0.3433], ["H", 0.5, 0.8333, 0.3433], ["H", 0.5, 0.3333, 0.3433], ["H", 0.6667, 0.6667, 0.3433], ["H", 0.8333, 0.0, 0.3433], ["H", 0.6667, 0.1667, 0.3433], ["H", 0.8333, 0.5, 0.3433], ["H", 0.0, 0.8333, 0.3433], ["H", 0.0, 0.3333, 0.3433], ["Si", 0.9983, 0.4999, 0.9993], ["Si", 0.1664, 0.8302, 0.0015], ["Si", 0.0032, 0.0007, 0.001], ["Si", 0.1686, 0.3342, 0.9993], ["Si", 0.3297, 0.6657, 0.9978], ["Si", 0.3327, 0.1681, 0.0006], ["Si", 0.4996, 0.5005, 0.0002], ["Si", 0.6695, 0.8339, 0.9986], ["Si", 0.4963, 0.0009, 0.9995], ["Si", 0.666, 0.3319, 0.001], ["Si", 0.8305, 0.6637, 0.9991], ["Si", 0.8306, 0.1643, 0.9993], ["C", 0.1653, 0.6636, 0.0141], ["C", 0.3319, 0.0001, 0.0143], ["C", 0.1676, 0.1686, 0.0143], ["C", 0.3332, 0.5018, 0.0131], ["C", 0.4992, 0.8333, 0.0115], ["C", 0.5, 0.3335, 0.0141], ["C", 0.6665, 0.6674, 0.0136], ["C", 0.8343, 0.0007, 0.0137], ["C", 0.6652, 0.1647, 0.0136], ["C", 0.8325, 0.4988, 0.0138], ["C", 0.9984, 0.8305, 0.0135], ["C", 0.9987, 0.3321, 0.0123], ["Si", 0.1665, 0.6657, 0.0552], ["Si", 0.3333, 0.0001, 0.0555], ["Si", 0.1669, 0.1674, 0.0554], ["Si", 0.3333, 0.5007, 0.0548], ["Si", 0.4997, 0.833, 0.0543], ["Si", 0.5, 0.3335, 0.0554], ["Si", 0.6668, 0.6671, 0.055], ["Si", 0.8333, 0.0002, 0.0551], ["Si", 0.6664, 0.1661, 0.0552], ["Si", 0.8334, 0.5001, 0.0552], ["Si", 0.9992, 0.8324, 0.0552], ["Si", 0.9998, 0.3331, 0.0546], ["C", 0.1667, 0.5, 0.069], ["C", 0.3333, 0.8333, 0.069], ["C", 0.1667, 1.0, 0.069], ["C", 0.3333, 0.3333, 0.069], ["C", 0.5, 0.6667, 0.069], ["C", 0.5, 0.1667, 0.069], ["C", 0.6667, 0.5, 0.069], ["C", 0.8333, 0.8333, 0.069], ["C", 0.6667, 1.0, 0.069], ["C", 0.8333, 0.3333, 0.069], ["C", 0.0, 0.6667, 0.069], ["C", 0.0, 0.1667, 0.069], ["Si", 0.1667, 0.5, 0.1106], ["Si", 0.3333, 0.8333, 0.1106], ["Si", 0.1667, 1.0, 0.1106], ["Si", 0.3333, 0.3333, 0.1106], ["Si", 0.5, 0.6667, 0.1106], ["Si", 0.5, 0.1667, 0.1106], ["Si", 0.6667, 0.5, 0.1106], ["Si", 0.8333, 0.8333, 0.1106], ["Si", 0.6667, 1.0, 0.1106], ["Si", 0.8333, 0.3333, 0.1106], ["Si", 0.0, 0.6667, 0.1106], ["Si", 0.0, 0.1667, 0.1106], ["C", 0.1667, 0.6667, 0.1244], ["C", 0.3333, 0.0, 0.1244], ["C", 0.1667, 0.1667, 0.1244], ["C", 0.3333, 0.5, 0.1244], ["C", 0.5, 0.8333, 0.1244], ["C", 0.5, 0.3333, 0.1244], ["C", 0.6667, 0.6667, 0.1244], ["C", 0.8333, 0.0, 0.1244], ["C", 0.6667, 0.1667, 0.1244], ["C", 0.8333, 0.5, 0.1244], ["C", 0.0, 0.8333, 0.1244], ["C", 0.0, 0.3333, 0.1244], ["Si", 0.1667, 0.6667, 0.1659], ["Si", 0.3333, 0.0, 0.1659], ["Si", 0.1667, 0.1667, 0.1659], ["Si", 0.3333, 0.5, 0.1659], ["Si", 0.5, 0.8333, 0.1659], ["Si", 0.5, 0.3333, 0.1659], ["Si", 0.6667, 0.6667, 0.1659], ["Si", 0.8333, 0.0, 0.1659], ["Si", 0.6667, 0.1667, 0.1659], ["Si", 0.8333, 0.5, 0.1659], ["Si", 0.0, 0.8333, 0.1659], ["Si", 0.0, 0.3333, 0.1659], ["C", 1.0, 0.5, 0.1796], ["C", 0.1667, 0.8333, 0.1796], ["C", 0.0, 0.0, 0.1796], ["C", 0.1667, 0.3333, 0.1796], ["C", 0.3333, 0.6667, 0.1796], ["C", 0.3333, 0.1667, 0.1796], ["C", 0.5, 0.5, 0.1796], ["C", 0.6667, 0.8333, 0.1796], ["C", 0.5, 1.0, 0.1796], ["C", 0.6667, 0.3333, 0.1796], ["C", 0.8333, 0.6667, 0.1796], ["C", 0.8333, 0.1667, 0.1796], ["Si", 1.0, 0.5, 0.2212], ["Si", 0.1667, 0.8333, 0.2212], ["Si", 0.0, 0.0, 0.2212], ["Si", 0.1667, 0.3333, 0.2212], ["Si", 0.3333, 0.6667, 0.2212], ["Si", 0.3333, 0.1667, 0.2212], ["Si", 0.5, 0.5, 0.2212], ["Si", 0.6667, 0.8333, 0.2212], ["Si", 0.5, 1.0, 0.2212], ["Si", 0.6667, 0.3333, 0.2212], ["Si", 0.8333, 0.6667, 0.2212], ["Si", 0.8333, 0.1667, 0.2212], ["C", 0.1667, 0.6667, 0.235], ["C", 0.3333, 0.0, 0.235], ["C", 0.1667, 0.1667, 0.235], ["C", 0.3333, 0.5, 0.235], ["C", 0.5, 0.8333, 0.235], ["C", 0.5, 0.3333, 0.235], ["C", 0.6667, 0.6667, 0.235], ["C", 0.8333, 0.0, 0.235], ["C", 0.6667, 0.1667, 0.235], ["C", 0.8333, 0.5, 0.235], ["C", 0.0, 0.8333, 0.235], ["C", 0.0, 0.3333, 0.235], ["H", 0.1667, 0.6667, 0.2585], ["H", 0.3333, 0.0, 0.2585], ["H", 0.1667, 0.1667, 0.2585], ["H", 0.3333, 0.5, 0.2585], ["H", 0.5, 0.8333, 0.2585], ["H", 0.5, 0.3333, 0.2585], ["H", 0.6667, 0.6667, 0.2585], ["H", 0.8333, 0.0, 0.2585], ["H", 0.6667, 0.1667, 0.2585], ["H", 0.8333, 0.5, 0.2585], ["H", 0.0, 0.8333, 0.2585], ["H", 0.0, 0.3333, 0.2585], ["Zr", 0.911, 0.6081, 0.6732], ["O", 0.1799, 0.0943, 0.6837], ["O", 0.9975, 0.5631, 0.8933], ["O", 0.8817, 0.9953, 0.7078], ["Zr", 0.2391, 0.3453, 0.9226], ["O", 0.4936, 0.3072, 0.6853], ["O", 0.7712, 0.5753, 0.7046], ["Zr", 0.0576, 0.4454, 0.8662], ["Zr", 0.8077, 0.9854, 0.7535], ["O", 0.0126, 0.5113, 0.6977], ["O", 0.3283, 0.1646, 0.9646], ["O", 0.1999, 0.1516, 0.8204], ["O", 0.3869, 0.0015, 0.6883], ["O", 0.7765, 0.7876, 0.7699], ["O", 0.9278, 0.9024, 0.906], ["O", 0.4632, 0.4274, 0.9086], ["Zr", 0.1552, 0.4935, 0.6714], ["O", 0.4048, 0.1233, 0.789], ["O", 0.6225, 0.9641, 0.7459], ["O", 0.6929, 0.8463, 0.963], ["O", 0.2563, 0.1452, 0.9061], ["O", 0.3113, 0.2671, 0.7341], ["O", 0.3549, 0.1696, 0.6366], ["O", 0.1631, 0.8407, 0.6383], ["O", 0.8564, 0.9939, 0.8546], ["O", 0.6534, 0.3261, 0.9093], ["Zr", 0.9644, 0.7367, 0.8875], ["O", 0.9995, 0.5082, 0.963], ["Zr", 0.2592, 0.1824, 0.7755], ["O", 0.7904, 0.5388, 0.7914], ["O", 0.9554, 0.2124, 0.7477], ["O", 0.0327, 0.851, 0.8075], ["O", 0.1811, 0.3388, 0.9635], ["Zr", 0.4886, 0.6639, 0.664], ["Zr", 0.0551, 0.0783, 0.8788], ["O", 0.0903, 0.5507, 0.7681], ["Zr", 0.1394, 0.6865, 0.728], ["O", 0.27, 0.8114, 0.8171], ["Zr", 0.6482, 0.1582, 0.9342], ["O", 0.0276, 0.1765, 0.9152], ["O", 0.3291, 0.6526, 0.6376], ["Ga", 0.6683, 0.9311, 0.8764], ["O", 0.3174, 0.8498, 0.7406], ["Ga", 0.4268, 0.5273, 0.7709], ["O", 0.1914, 0.4977, 0.908], ["O", 0.4557, 0.0669, 0.9102], ["O", 0.9878, 0.7076, 0.752], ["Ga", 0.2069, 0.9418, 0.6726], ["O", 0.8149, 0.6435, 0.9633], ["O", 0.8371, 0.0237, 0.7982], ["Zr", 0.2871, 0.3699, 0.831], ["Ga", 0.5012, 0.3832, 0.7211], ["Zr", 0.0163, 0.3479, 0.7809], ["O", 0.2904, 0.5597, 0.841], ["Zr", 0.0241, 0.6625, 0.7987], ["O", 0.4271, 0.6858, 0.7841], ["Zr", 0.8596, 0.9942, 0.9384], ["O", 0.6661, 0.3274, 0.9644], ["O", 0.0112, 0.5119, 0.6401], ["O", 0.0108, 0.0046, 0.9653], ["O", 0.7759, 0.2634, 0.7975], ["O", 0.1817, 0.3502, 0.6368], ["Zr", 0.6121, 0.3171, 0.7896], ["O", 0.4607, 0.3954, 0.7935], ["Zr", 0.6525, 0.49, 0.9384], ["Zr", 0.8294, 0.8361, 0.8156], ["O", 0.1576, 0.8136, 0.9125], ["Zr", 0.2844, 0.9996, 0.9372], ["O", 0.4759, 0.4065, 0.8525], ["O", 0.4332, 0.13, 0.8505], ["O", 0.3683, 0.484, 0.6858], ["O", 0.6304, 0.3654, 0.7481], ["O", 0.6676, 0.0912, 0.6884], ["Zr", 0.0887, 0.1495, 0.7171], ["O", 0.5034, 0.4948, 0.9645], ["O", 0.1133, 0.9302, 0.8633], ["O", 0.6598, 0.8282, 0.6367], ["O", 0.0727, 0.7813, 0.6941], ["O", 0.6798, 0.3357, 0.6374], ["O", 0.5969, 0.9682, 0.8415], ["O", 0.0148, 0.5453, 0.8323], ["O", 0.4876, 0.0175, 0.963], ["Zr", 0.7908, 0.9994, 0.6669], ["O", 0.5043, 0.0084, 0.6356], ["Zr", 0.4819, 0.903, 0.7119], ["O", 0.1795, 0.3032, 0.87], ["Zr", 0.1467, 0.6319, 0.9342], ["O", 0.7137, 0.0345, 0.9104], ["O", 0.2278, 0.3746, 0.7816], ["Zr", 0.4612, 0.2457, 0.8868], ["O", 0.5443, 0.5585, 0.739], ["O", 0.4911, 0.4987, 0.637], ["O", 0.9581, 0.9966, 0.64], ["O", 0.1054, 0.3019, 0.6898], ["O", 0.3102, 0.6625, 0.9619], ["Zr", 0.432, 0.7539, 0.8234], ["Zr", 0.5606, 0.1671, 0.6652], ["O", 0.3045, 0.686, 0.6947], ["Zr", 0.7718, 0.6132, 0.7491], ["O", 0.8308, 0.7055, 0.851], ["Zr", 0.2603, 0.9897, 0.8291], ["O", 0.8349, 0.6616, 0.6383], ["O", 0.8644, 0.2677, 0.867], ["O", 0.8213, 0.1554, 0.6378], ["O", 0.6076, 0.8252, 0.6908], ["O", 0.7514, 0.6189, 0.9028], ["O", 0.6163, 0.7137, 0.8275], ["O", 0.1763, 0.8265, 0.9657], ["Zr", 0.6174, 0.6094, 0.8688], ["O", 0.0334, 0.2986, 0.8231], ["Zr", 0.3087, 0.2961, 0.6642], ["Zr", 0.8049, 0.1482, 0.831], ["O", 0.5527, 0.7408, 0.883], ["O", 0.0707, 0.0491, 0.7569], ["O", 0.813, 0.152, 0.9625]]}, "structure_after_r2scan": {"lattice_angstrom": [[9.228, 5.328, 0.0], [-9.228, 5.328, 0.0], [0.0, 0.0, 45.538]], "sites_fractional": [["Si", 0.9998, 0.5027, 0.6021], ["Si", 0.1663, 0.8375, 0.6028], ["Si", 0.992, 0.9991, 0.6044], ["Si", 0.1684, 0.3352, 0.6013], ["Si", 0.3313, 0.6645, 0.6007], ["Si", 0.3368, 0.1659, 0.6009], ["Si", 0.4986, 0.4992, 0.6004], ["Si", 0.6653, 0.8327, 0.6004], ["Si", 0.5004, 0.0007, 0.6005], ["Si", 0.6699, 0.3353, 0.6014], ["Si", 0.8332, 0.6674, 0.6021], ["Si", 0.8304, 0.166, 0.6021], ["C", 0.1663, 0.6691, 0.5887], ["C", 0.3327, 0.9992, 0.5875], ["C", 0.1652, 0.1649, 0.5897], ["C", 0.3327, 0.5, 0.5867], ["C", 0.4981, 0.8317, 0.5878], ["C", 0.5016, 0.3343, 0.5876], ["C", 0.6664, 0.6663, 0.588], ["C", 0.8308, 0.0004, 0.5878], ["C", 0.6672, 0.168, 0.5872], ["C", 0.8348, 0.5022, 0.588], ["C", 0.9988, 0.8361, 0.5891], ["C", 0.9997, 0.3344, 0.5891], ["Si", 0.1664, 0.6672, 0.5468], ["Si", 0.3328, 0.9996, 0.5464], ["Si", 0.1658, 0.1656, 0.5472], ["Si", 0.3331, 0.4998, 0.546], ["Si", 0.4995, 0.8329, 0.5463], ["Si", 0.5004, 0.3334, 0.5464], ["Si", 0.6669, 0.6666, 0.5464], ["Si", 0.833, 0.0, 0.5466], ["Si", 0.667, 0.167, 0.5463], ["Si", 0.8338, 0.5004, 0.5466], ["Si", 0.9998, 0.8342, 0.5472], ["Si", 0.9996, 0.3335, 0.5469], ["C", 0.1667, 0.5, 0.5328], ["C", 0.3333, 0.8333, 0.5328], ["C", 0.1667, 1.0, 0.5328], ["C", 0.3333, 0.3333, 0.5328], ["C", 0.5, 0.6667, 0.5328], ["C", 0.5, 0.1667, 0.5328], ["C", 0.6667, 0.5, 0.5328], ["C", 0.8333, 0.8333, 0.5328], ["C", 0.6667, 1.0, 0.5328], ["C", 0.8333, 0.3333, 0.5328], ["C", 0.0, 0.6667, 0.5328], ["C", 0.0, 0.1667, 0.5328], ["Si", 0.1667, 0.5, 0.4912], ["Si", 0.3333, 0.8333, 0.4912], ["Si", 0.1667, 1.0, 0.4912], ["Si", 0.3333, 0.3333, 0.4912], ["Si", 0.5, 0.6667, 0.4912], ["Si", 0.5, 0.1667, 0.4912], ["Si", 0.6667, 0.5, 0.4912], ["Si", 0.8333, 0.8333, 0.4912], ["Si", 0.6667, 1.0, 0.4912], ["Si", 0.8333, 0.3333, 0.4912], ["Si", 0.0, 0.6667, 0.4912], ["Si", 0.0, 0.1667, 0.4912], ["C", 0.1667, 0.6667, 0.4774], ["C", 0.3333, 0.0, 0.4774], ["C", 0.1667, 0.1667, 0.4774], ["C", 0.3333, 0.5, 0.4774], ["C", 0.5, 0.8333, 0.4774], ["C", 0.5, 0.3333, 0.4774], ["C", 0.6667, 0.6667, 0.4774], ["C", 0.8333, 0.0, 0.4774], ["C", 0.6667, 0.1667, 0.4774], ["C", 0.8333, 0.5, 0.4774], ["C", 0.0, 0.8333, 0.4774], ["C", 0.0, 0.3333, 0.4774], ["Si", 0.1667, 0.6667, 0.4359], ["Si", 0.3333, 0.0, 0.4359], ["Si", 0.1667, 0.1667, 0.4359], ["Si", 0.3333, 0.5, 0.4359], ["Si", 0.5, 0.8333, 0.4359], ["Si", 0.5, 0.3333, 0.4359], ["Si", 0.6667, 0.6667, 0.4359], ["Si", 0.8333, 0.0, 0.4359], ["Si", 0.6667, 0.1667, 0.4359], ["Si", 0.8333, 0.5, 0.4359], ["Si", 0.0, 0.8333, 0.4359], ["Si", 0.0, 0.3333, 0.4359], ["C", 1.0, 0.5, 0.4222], ["C", 0.1667, 0.8333, 0.4222], ["C", 0.0, 0.0, 0.4222], ["C", 0.1667, 0.3333, 0.4222], ["C", 0.3333, 0.6667, 0.4222], ["C", 0.3333, 0.1667, 0.4222], ["C", 0.5, 0.5, 0.4222], ["C", 0.6667, 0.8333, 0.4222], ["C", 0.5, 1.0, 0.4222], ["C", 0.6667, 0.3333, 0.4222], ["C", 0.8333, 0.6667, 0.4222], ["C", 0.8333, 0.1667, 0.4222], ["Si", 1.0, 0.5, 0.3806], ["Si", 0.1667, 0.8333, 0.3806], ["Si", 0.0, 0.0, 0.3806], ["Si", 0.1667, 0.3333, 0.3806], ["Si", 0.3333, 0.6667, 0.3806], ["Si", 0.3333, 0.1667, 0.3806], ["Si", 0.5, 0.5, 0.3806], ["Si", 0.6667, 0.8333, 0.3806], ["Si", 0.5, 1.0, 0.3806], ["Si", 0.6667, 0.3333, 0.3806], ["Si", 0.8333, 0.6667, 0.3806], ["Si", 0.8333, 0.1667, 0.3806], ["C", 0.1667, 0.6667, 0.3668], ["C", 0.3333, 0.0, 0.3668], ["C", 0.1667, 0.1667, 0.3668], ["C", 0.3333, 0.5, 0.3668], ["C", 0.5, 0.8333, 0.3668], ["C", 0.5, 0.3333, 0.3668], ["C", 0.6667, 0.6667, 0.3668], ["C", 0.8333, 0.0, 0.3668], ["C", 0.6667, 0.1667, 0.3668], ["C", 0.8333, 0.5, 0.3668], ["C", 0.0, 0.8333, 0.3668], ["C", 0.0, 0.3333, 0.3668], ["H", 0.1667, 0.6667, 0.3433], ["H", 0.3333, 0.0, 0.3433], ["H", 0.1667, 0.1667, 0.3433], ["H", 0.3333, 0.5, 0.3433], ["H", 0.5, 0.8333, 0.3433], ["H", 0.5, 0.3333, 0.3433], ["H", 0.6667, 0.6667, 0.3433], ["H", 0.8333, 0.0, 0.3433], ["H", 0.6667, 0.1667, 0.3433], ["H", 0.8333, 0.5, 0.3433], ["H", 0.0, 0.8333, 0.3433], ["H", 0.0, 0.3333, 0.3433], ["Si", 0.9991, 0.4996, 0.9997], ["Si", 0.1672, 0.8301, 0.002], ["Si", 0.0031, 1.0, 0.0012], ["Si", 0.1692, 0.3337, 0.9993], ["Si", 0.3319, 0.6658, 0.9991], ["Si", 0.3325, 0.1664, 0.001], ["Si", 0.5004, 0.4998, 0.0005], ["Si", 0.6698, 0.8332, 0.9991], ["Si", 0.4969, 0.0003, 0.0001], ["Si", 0.6663, 0.3313, 0.0013], ["Si", 0.8304, 0.6627, 0.9994], ["Si", 0.831, 0.1639, 0.9995], ["C", 0.166, 0.6634, 0.0144], ["C", 0.3324, 0.9996, 0.0147], ["C", 0.1675, 0.1679, 0.0143], ["C", 0.3338, 0.5008, 0.0134], ["C", 0.5004, 0.8333, 0.0121], ["C", 0.5001, 0.3326, 0.0142], ["C", 0.6667, 0.6668, 0.0138], ["C", 0.8347, 0.0003, 0.0138], ["C", 0.6658, 0.1646, 0.0138], ["C", 0.8332, 0.4984, 0.0139], ["C", 0.9987, 0.8301, 0.0135], ["C", 0.9994, 0.3318, 0.0123], ["Si", 0.1664, 0.6656, 0.0555], ["Si", 0.3334, 0.0, 0.0557], ["Si", 0.1668, 0.1672, 0.0554], ["Si", 0.3333, 0.5003, 0.055], ["Si", 0.5, 0.8331, 0.0546], ["Si", 0.4999, 0.3331, 0.0554], ["Si", 0.6668, 0.6669, 0.0551], ["Si", 0.8334, 0.0002, 0.0552], ["Si", 0.6665, 0.1661, 0.0553], ["Si", 0.8335, 0.4999, 0.0552], ["Si", 0.9991, 0.8322, 0.0552], ["Si", 0.9998, 0.3329, 0.0547], ["C", 0.1667, 0.5, 0.069], ["C", 0.3333, 0.8333, 0.069], ["C", 0.1667, 1.0, 0.069], ["C", 0.3333, 0.3333, 0.069], ["C", 0.5, 0.6667, 0.069], ["C", 0.5, 0.1667, 0.069], ["C", 0.6667, 0.5, 0.069], ["C", 0.8333, 0.8333, 0.069], ["C", 0.6667, 1.0, 0.069], ["C", 0.8333, 0.3333, 0.069], ["C", 0.0, 0.6667, 0.069], ["C", 0.0, 0.1667, 0.069], ["Si", 0.1667, 0.5, 0.1106], ["Si", 0.3333, 0.8333, 0.1106], ["Si", 0.1667, 1.0, 0.1106], ["Si", 0.3333, 0.3333, 0.1106], ["Si", 0.5, 0.6667, 0.1106], ["Si", 0.5, 0.1667, 0.1106], ["Si", 0.6667, 0.5, 0.1106], ["Si", 0.8333, 0.8333, 0.1106], ["Si", 0.6667, 1.0, 0.1106], ["Si", 0.8333, 0.3333, 0.1106], ["Si", 0.0, 0.6667, 0.1106], ["Si", 0.0, 0.1667, 0.1106], ["C", 0.1667, 0.6667, 0.1244], ["C", 0.3333, 0.0, 0.1244], ["C", 0.1667, 0.1667, 0.1244], ["C", 0.3333, 0.5, 0.1244], ["C", 0.5, 0.8333, 0.1244], ["C", 0.5, 0.3333, 0.1244], ["C", 0.6667, 0.6667, 0.1244], ["C", 0.8333, 0.0, 0.1244], ["C", 0.6667, 0.1667, 0.1244], ["C", 0.8333, 0.5, 0.1244], ["C", 0.0, 0.8333, 0.1244], ["C", 0.0, 0.3333, 0.1244], ["Si", 0.1667, 0.6667, 0.1659], ["Si", 0.3333, 0.0, 0.1659], ["Si", 0.1667, 0.1667, 0.1659], ["Si", 0.3333, 0.5, 0.1659], ["Si", 0.5, 0.8333, 0.1659], ["Si", 0.5, 0.3333, 0.1659], ["Si", 0.6667, 0.6667, 0.1659], ["Si", 0.8333, 0.0, 0.1659], ["Si", 0.6667, 0.1667, 0.1659], ["Si", 0.8333, 0.5, 0.1659], ["Si", 0.0, 0.8333, 0.1659], ["Si", 0.0, 0.3333, 0.1659], ["C", 1.0, 0.5, 0.1796], ["C", 0.1667, 0.8333, 0.1796], ["C", 0.0, 0.0, 0.1796], ["C", 0.1667, 0.3333, 0.1796], ["C", 0.3333, 0.6667, 0.1796], ["C", 0.3333, 0.1667, 0.1796], ["C", 0.5, 0.5, 0.1796], ["C", 0.6667, 0.8333, 0.1796], ["C", 0.5, 1.0, 0.1796], ["C", 0.6667, 0.3333, 0.1796], ["C", 0.8333, 0.6667, 0.1796], ["C", 0.8333, 0.1667, 0.1796], ["Si", 1.0, 0.5, 0.2212], ["Si", 0.1667, 0.8333, 0.2212], ["Si", 0.0, 0.0, 0.2212], ["Si", 0.1667, 0.3333, 0.2212], ["Si", 0.3333, 0.6667, 0.2212], ["Si", 0.3333, 0.1667, 0.2212], ["Si", 0.5, 0.5, 0.2212], ["Si", 0.6667, 0.8333, 0.2212], ["Si", 0.5, 1.0, 0.2212], ["Si", 0.6667, 0.3333, 0.2212], ["Si", 0.8333, 0.6667, 0.2212], ["Si", 0.8333, 0.1667, 0.2212], ["C", 0.1667, 0.6667, 0.235], ["C", 0.3333, 0.0, 0.235], ["C", 0.1667, 0.1667, 0.235], ["C", 0.3333, 0.5, 0.235], ["C", 0.5, 0.8333, 0.235], ["C", 0.5, 0.3333, 0.235], ["C", 0.6667, 0.6667, 0.235], ["C", 0.8333, 0.0, 0.235], ["C", 0.6667, 0.1667, 0.235], ["C", 0.8333, 0.5, 0.235], ["C", 0.0, 0.8333, 0.235], ["C", 0.0, 0.3333, 0.235], ["H", 0.1667, 0.6667, 0.2585], ["H", 0.3333, 0.0, 0.2585], ["H", 0.1667, 0.1667, 0.2585], ["H", 0.3333, 0.5, 0.2585], ["H", 0.5, 0.8333, 0.2585], ["H", 0.5, 0.3333, 0.2585], ["H", 0.6667, 0.6667, 0.2585], ["H", 0.8333, 0.0, 0.2585], ["H", 0.6667, 0.1667, 0.2585], ["H", 0.8333, 0.5, 0.2585], ["H", 0.0, 0.8333, 0.2585], ["H", 0.0, 0.3333, 0.2585], ["Zr", 0.919, 0.6172, 0.6717], ["O", 0.1932, 0.1039, 0.6846], ["O", 0.0064, 0.5722, 0.8807], ["O", 0.8996, 0.0178, 0.7071], ["Zr", 0.2374, 0.3425, 0.9224], ["O", 0.5023, 0.2944, 0.6863], ["O", 0.7793, 0.5825, 0.7037], ["Zr", 0.0639, 0.4388, 0.8621], ["Zr", 0.8276, 0.997, 0.7532], ["O", 0.0163, 0.5131, 0.6955], ["O", 0.3272, 0.1594, 0.9651], ["O", 0.2129, 0.1498, 0.8192], ["O", 0.3948, 0.996, 0.6881], ["O", 0.7991, 0.7968, 0.7685], ["O", 0.9256, 0.901, 0.9062], ["O", 0.4613, 0.4202, 0.9095], ["Zr", 0.1535, 0.4967, 0.6679], ["O", 0.4211, 0.1263, 0.7876], ["O", 0.6412, 0.975, 0.7463], ["O", 0.6921, 0.8452, 0.9634], ["O", 0.2532, 0.1397, 0.9068], ["O", 0.3311, 0.2863, 0.735], ["O", 0.3548, 0.1691, 0.637], ["O", 0.1613, 0.8403, 0.6386], ["O", 0.8562, 0.9887, 0.8552], ["O", 0.6535, 0.3213, 0.9096], ["Zr", 0.9675, 0.7352, 0.8867], ["O", 0.0035, 0.5088, 0.9633], ["Zr", 0.2792, 0.1884, 0.7747], ["O", 0.8061, 0.5442, 0.79], ["O", 0.9741, 0.2222, 0.7504], ["O", 0.0394, 0.8463, 0.808], ["O", 0.1822, 0.3395, 0.9635], ["Zr", 0.494, 0.6667, 0.6651], ["Zr", 0.0526, 0.0753, 0.8793], ["O", 0.1126, 0.5558, 0.7639], ["Zr", 0.1527, 0.6851, 0.7256], ["O", 0.2708, 0.8048, 0.8169], ["Zr", 0.6474, 0.1547, 0.9348], ["O", 0.0261, 0.1745, 0.9153], ["O", 0.3281, 0.6485, 0.6373], ["Ga", 0.6715, 0.9285, 0.8765], ["O", 0.3319, 0.8423, 0.7396], ["Ga", 0.4422, 0.5299, 0.7729], ["O", 0.1828, 0.4917, 0.9078], ["O", 0.4528, 0.0628, 0.9114], ["O", 0.0062, 0.7113, 0.7511], ["Ga", 0.2174, 0.9499, 0.6722], ["O", 0.8137, 0.6412, 0.9637], ["O", 0.8414, 0.0159, 0.7986], ["Zr", 0.2974, 0.363, 0.8315], ["Ga", 0.5179, 0.4088, 0.718], ["Zr", 0.0365, 0.3634, 0.7837], ["O", 0.2986, 0.5543, 0.8408], ["Zr", 0.0466, 0.6685, 0.795], ["O", 0.4373, 0.6892, 0.7843], ["Zr", 0.8576, 0.9906, 0.9387], ["O", 0.6662, 0.3264, 0.9647], ["O", 0.0066, 0.5126, 0.6389], ["O", 0.0097, 0.0029, 0.9654], ["O", 0.7811, 0.2576, 0.7972], ["O", 0.1835, 0.3487, 0.6376], ["Zr", 0.6281, 0.32, 0.7872], ["O", 0.4747, 0.3952, 0.7947], ["Zr", 0.6529, 0.488, 0.9389], ["Zr", 0.8339, 0.8291, 0.8143], ["O", 0.1513, 0.8004, 0.9137], ["Zr", 0.2797, 0.9961, 0.9375], ["O", 0.4844, 0.4021, 0.8535], ["O", 0.4289, 0.1196, 0.8519], ["O", 0.4421, 0.4962, 0.6898], ["O", 0.6431, 0.3731, 0.7465], ["O", 0.6778, 0.0932, 0.6891], ["Zr", 0.1087, 0.1677, 0.7174], ["O", 0.5053, 0.4945, 0.9648], ["O", 0.1158, 0.9304, 0.8637], ["O", 0.659, 0.827, 0.6371], ["O", 0.0827, 0.7866, 0.6937], ["O", 0.6801, 0.3351, 0.6371], ["O", 0.5992, 0.9636, 0.8416], ["O", 0.0274, 0.5096, 0.8204], ["O", 0.4888, 0.0153, 0.9637], ["Zr", 0.7995, 0.9998, 0.6663], ["O", 0.5053, 0.005, 0.6358], ["Zr", 0.5014, 0.9107, 0.7125], ["O", 0.1887, 0.2995, 0.8707], ["Zr", 0.1585, 0.6311, 0.9361], ["O", 0.7112, 0.0299, 0.9106], ["O", 0.2443, 0.3818, 0.7841], ["Zr", 0.4605, 0.2405, 0.8877], ["O", 0.5671, 0.5711, 0.7425], ["O", 0.4866, 0.4973, 0.6365], ["O", 0.961, 0.9968, 0.64], ["O", 0.1605, 0.3385, 0.6915], ["O", 0.3172, 0.664, 0.9629], ["Zr", 0.438, 0.7508, 0.8236], ["Zr", 0.5714, 0.1663, 0.665], ["O", 0.3154, 0.6718, 0.6927], ["Zr", 0.7867, 0.6178, 0.7482], ["O", 0.8335, 0.704, 0.8506], ["Zr", 0.2609, 0.9851, 0.8293], ["O", 0.8335, 0.6636, 0.638], ["O", 0.8683, 0.2658, 0.8654], ["O", 0.8228, 0.157, 0.6382], ["O", 0.62, 0.8273, 0.6916], ["O", 0.7552, 0.6131, 0.9025], ["O", 0.6203, 0.7078, 0.8268], ["O", 0.1798, 0.8257, 0.9663], ["Zr", 0.6239, 0.6072, 0.8683], ["O", 0.0411, 0.2798, 0.824], ["Zr", 0.3317, 0.3088, 0.6647], ["Zr", 0.8075, 0.1413, 0.8299], ["O", 0.5574, 0.7374, 0.8825], ["O", 0.0909, 0.0571, 0.7555], ["O", 0.813, 0.1504, 0.9628]]}, "definitions": "The barrier for holes is the channel's valence edge less the insulator's, and that for electrons is the insulator's conduction edge less the channel's. By our own rule, the glass's valence edge passes over one filled level for every 20 anions, which in oxides usually puts it 0.2 to 0.7 eV under the highest, and with nitrogen can put it further. Its conduction edge passes over up to as many empty levels that are spread over fewer than ten atoms.", "run_times": ["r²SCAN and HSE06 on the channel's crystal (8 atoms): 8 s on 16 vCPUs (Intel Xeon).", "melt, quench and vibrations of the glass with PET-MAD, 6 runs (103 atoms): 2,707 to 3,228 s each on 4 vCPUs (AMD EPYC).", "r²SCAN relaxation of the glass in the DFT code, 6 runs (103 atoms): 132 to 308 s each on 16 vCPUs (AMD EPYC).", "levels of the glass in the DFT code, once with HSE06 and twice with dielectric-dependent PBE0, 6 runs (103 atoms): 269 to 403 s each on 16 vCPUs (AMD EPYC, Intel Xeon).", "melt and quench of the insulator on the channel with PET-MAD, 10 runs (283 atoms): 872 to 1,449 s each on 16 vCPUs (AMD EPYC, Intel Xeon).", "r²SCAN relaxation of the stack in the DFT code, 10 runs (379 atoms): 278 to 440 s each on 16 vCPUs (Intel Xeon)."]}